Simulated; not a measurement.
{"defect": "a vacancy of O", "passivant": "Cl", "place": "0.3 Å into the Si₀.₇₅Ge₀.₂₅ from interface 1, strained Si₀.₇₅Ge₀.₂₅(001) under SiO₂", "stack": "SiO₂ on strained Si₀.₇₅Ge₀.₂₅(001)", "series": ["the passivants of one O vacancy (at O208, a vacancy of O) in a stack of SiO₂ on strained Si₀.₇₅Ge₀.₂₅(001), by the passivant", "Cl, at the vacancy that O208 leaves in a stack of SiO₂ on Si(001) (model 3), and in stacks of the same bonding, by the channel's share of Ge"], "model": "The clean cell has 208 atoms and is 10.9 × 10.9 Å in the plane. It repeats 18 Å of Si₀.₇₅Ge₀.₂₅ and 12 Å of amorphous SiO₂, with no vacuum. In the plane the Si₀.₇₅Ge₀.₂₅ has r²SCAN's lattice constant of Si (a = 5.444 Å). The alloy is ordered, but its atoms that bond to the film's anions are all Si, and so are those that bear H. Its band edges are those of a 16-atom cell of another order, which in r²SCAN lay within 0.06 eV (about 10% of the gap) of the mean of six random 64-atom ones. The film is one small, fully bonded network of about 2.2 g/cm³, which stands in for the glass. The channel's atoms with one, two and three bonds to O number 2, 5 and 2 at interface 1, and 2, 5 and 0 at interface 2. The cell has the bonds of a model of SiO₂ on Si(001). That is one of 48 networks that were annealed by switching bonds under a model of springs, with six H atoms on chosen sorts of site. The learned potential PET-MAD relaxed the lowest, and r²SCAN chose among eight for a low energy, a clean gap, a small field in the channel and a usual density. The cell was aged until 47 anneals and pushes with PET-MAD proposed nothing that r²SCAN put 0.01 eV lower. r²SCAN then relaxed its atoms and its period. A real interface has many local structures, and this is only one. The disorder of so small a cell leaves a built-in field of about 0.5 V/nm in the film, in HSE06, which shifts its levels with depth. The alloy's order has two planes of pure Si and two of half Ge in turn, which a trend with depth will follow. The three planes beside interface 2 have no Ge.", "method": "Plane-wave PAW DFT in our DFT code, with waves that fade out about a cutoff of 510 eV and end at 561, the one k-point (¼, ¼, ¼) and 0.01 eV of Gaussian smearing. The meta-GGA r²SCAN and the screened hybrid HSE06 each relaxed all the atoms, at a fixed lattice. The learned potential PET-MAD, which knows no charge, relaxed 46 starts of the bare defect and 48 with the passivant, and proposed their forms. Rough neutral single points, and then the relaxed states' orbitals, suggested which charges could be stable with the Fermi level between about -1.6 and 2.5 eV on HSE06's scale below. No charge past ±4 was tried, nor past ±2 in a cell that differs from the clean one only by an O atom or an added H. r²SCAN relaxed the likeliest forms, and any that were built by rule, with the charge +2, +1 or 0 when bare and +1, 0 or −1 with the passivant. In each charge that the bare defect or the passivated one held, it also relaxed any new form among the lowest two that another learned potential found from those forms and 32 or more distortions. For the bare and the passivated defect that search had two rounds, whose starts and forms are counted together, repeats included. The second had more and other distortions, and handed up to twice as many forms to r²SCAN. HSE06 relaxed the lowest of them, and further starts. Each charge's lowest state was then solved again with a free spin and a search for lower electronic states. A charge counts only if it stays at the defect, and its periodic images are removed by this study's own solution of Komsa and Pasquarello's model for layered dielectrics. The single points are only of the charges that HSE06 holds. So small a cell can't show a shallow level. A layer's band edges are calculated apart, in the same functional on a k-mesh, and lined up by the potential at its inner atoms. They are the bulk material's, and lack a thin layer's confinement, though a monolayer's are those of the lone sheet. A crystal's have r²SCAN's shift from spin–orbit coupling, which nothing else has, and a glass's lie in the tails of its bands. No energy has vibrations or temperature.", "known_errors": "Against 10 measured activation energies of H₂'s reaction with dangling bonds and of the H's loss, with zero-point terms, HSE06 was 0.35 eV off on average (16% of their size). That missed our marks, but beat predicting no change between like cases. The others' mean misses were: HISS 0.36 eV (17%), r²SCAN 0.39 eV (18%). At the Si and Ge of a channel, its barriers counted from H₂ in the gas were on average 0.33 eV too low (21%), and its energies to free an H atom 0.48 eV too high (18%). Some of the measured barriers count from H₂ dissolved in the oxide, which could move that first error by 0.1 eV (6%) either way. Those are all in Si, SiGe, SiC or SiO₂, and no other material's, passivant's or step's energy was checked. r²SCAN's anharmonic X–H stretches were on average 2.6% from 12 measured ones, some of them on free surfaces. That failed our check, as it did no better between like cases than predicting no change. Against 10 measured levels of dangling bonds at Si and SiC under SiO₂, HSE06 was 0.58 eV off on average (28% of the gap). That failed our check, as it did no better between like cases than predicting no change. On Si its +1/0 levels were on average 0.31 eV too low (28%), and its 0/−1 levels 0.13 eV too high (12%). On SiC those of a C adatom over a second-layer C, which may not be the measured centre, were 2.01 eV too high (62%). Against 46 measured levels of main-group defects in bulk crystals, placed in the middle of such stacks' channels, HSE06 gave a value for 43, and was 0.13 eV off on average (7% of the gap). That missed our marks, but beat predicting no change between like cases. Against 24 measured levels of transition metals placed likewise, HSE06 was 0.18 eV off on average (13% of the gap). That passed our check. Against 9 measured levels in insulators, which are less surely assigned, HSE06 gave a value for 7, and was 0.54 eV off on average (8% of the insulator's calculated gap), mostly too low. That missed our marks, but beat predicting no change between like cases. Against 36 measured valence offsets at insulators, HSE06 was 0.73 eV off on average (36% of their size), mostly too low. That missed our marks, but beat predicting no change between like cases. HSE06's isotropic hyperfine couplings were a median of 22% from 9 measured ones. That missed our marks, but beat predicting no change between like cases. A 4×4 k-mesh moved r²SCAN's formation energies of seven defects by up to 0.03 eV (about 1%) in a stack on Si that is 12 Å wide, and a Si vacancy's by 0.18 eV (about 5%) in one of 11 Å. The search for forms had one round unless the method says two, and it can miss a lower one, above all in a glass. After one round, a harder search put some charge over 0.1 eV lower in r²SCAN in 18 of 70 random defects, by 0.55 eV on average (19% of those formation energies) and up to 1.3. After two, a third round did so in 8 of 50 others, by 0.47 eV on average (23% of those formation energies) and up to 1.0. A state with fewer than two unpaired electrons had our DFT code's light search for lower electronic states, and its standard one lowered none of 180 such states. In 139 defects, VASP's r²SCAN levels on the same structures differed by 0.02 eV on average (0.8% of the first layer's HSE06 gap). In 73 cases drawn at random, a wider search from another seed found a passivated form over 0.1 eV lower in r²SCAN for 21, by up to 3.44 eV (74% of its binding energy). In 69 cases, VASP's r²SCAN binding energy on the same structures differed by 0.03 eV on average (0.5%).", "notes": ["Bare: Other charges were tried only in r²SCAN, which gave none that HSE06 took up. This cell can't show a shallow level.", "With the passivant: The defect may have further levels in its own layer's wider gap, since a charge whose orbital lies in the bands of Si₀.₇₅Ge₀.₂₅ can't be kept on it here.", "With the passivant: At a level outside the gap of Si₀.₇₅Ge₀.₂₅, one of the two charges would in time give its carrier to those bands. It stays at the defect here, since this thin cell's gap is wider or its own atoms hold it."], "conventions": "Edges, levels and orbitals count from each functional's own valence edge of Si₀.₇₅Ge₀.₂₅, where that layer comes nearest to the bare defect. A built-in field makes that edge vary with depth, which moves any energy that changes the charge. A binding energy is what it takes to remove the passivant, and a reaction energy is negative where passivation gives energy off. An energy at an edge or at mid-gap has the Fermi level there in Si₀.₇₅Ge₀.₂₅, and each defect in its lowest held charge. Atoms keep their numbers in the clean stack, added ones follow those, and z runs across the layers. Each near atom is at its periodic image nearest the defect, so a bond may cross the cell's edge. An IAO charge is an atom's charge in our DFT code's intrinsic atomic orbitals.", "band_edges_eV": {"HSE06": {"Si₀.₇₅Ge₀.₂₅": {"valence": 0.0, "conduction": 0.91}, "amorphous SiO₂": {"valence": -3.75, "conduction": 3.72}}, "HISS": {"Si₀.₇₅Ge₀.₂₅": {"valence": 0.0, "conduction": 1.17}, "amorphous SiO₂": {"valence": -4.27, "conduction": 4.27}}, "TASK": {"Si₀.₇₅Ge₀.₂₅": {"valence": 0.0, "conduction": 0.84}, "amorphous SiO₂": {"valence": -3.57, "conduction": 4.93}}, "r²SCAN": {"Si₀.₇₅Ge₀.₂₅": {"valence": 0.0, "conduction": 0.57}, "amorphous SiO₂": {"valence": -3.15, "conduction": 3.21}}, "G₀W₀ from HSE06, in the bulk crystal, on HSE06's scale, with no like correction to the defect's levels": {"known_error": "G₀W₀'s edges aren't shown to be better than the hybrids'. It has no vertex terms or vibrations, its gap of Si is 1.41 eV, or 26% over the 1.12 measured at room temperature, and a start from r²SCAN made seven crystals' gaps 6 to 15% narrower.", "Si₀.₇₅Ge₀.₂₅": {"valence": -0.55, "conduction": 0.63}}}, "binding_energy_eV": {"against a free Cl atom": {"with both in charge 0": {"HSE06": 2.12, "HISS": 2.23, "r²SCAN": 2.38}, "at the valence edge": {"HSE06": 3.05, "HISS": 3.36, "r²SCAN": 3.0}, "at mid-gap": {"HSE06": 2.6, "HISS": 2.77, "r²SCAN": 2.71}, "at the conduction edge": {"HSE06": 2.25, "HISS": 2.26, "r²SCAN": 2.44}}}, "reaction_energy_at_mid-gap_eV": {"exchanging atoms with Cl₂ molecules": {"HSE06": -1.29, "HISS": -1.57, "r²SCAN": -1.42}, "from HCl, giving off 1/2 H₂": {"HSE06": -0.31, "HISS": -0.55, "r²SCAN": -0.45}}, "effect on the gap of Si₀.₇₅Ge₀.₂₅": {"bare, it is neutral across the gap; with the passivant, it has a deep level in the gap": ["HSE06", "HISS", "TASK", "r²SCAN"]}, "lowest_held_charges_as_the_Fermi_level_rises_through_that_gap": {"bare": {"HSE06": ["0"], "HISS": ["0"], "TASK": ["0"], "r²SCAN": ["0"]}, "passivated": {"HSE06": ["+1", "−1"], "HISS": ["+1", "0", "−1"], "TASK": ["+1", "−1"], "r²SCAN": ["+1", "−1"]}}, "charge_transition_levels_eV": {"bare": "No deep level was found.", "passivated": {"+1/0, which are never the lowest together in HSE06": {"HSE06": 0.94, "HISS": 1.13, "TASK": 0.65, "r²SCAN": 0.61}, "+1/−1": {"HSE06": 0.86, "HISS": 1.14, "TASK": 0.47, "r²SCAN": 0.56}, "0/−1, which are never the lowest together in HSE06": {"HSE06": 0.78, "HISS": 1.15, "TASK": 0.29, "r²SCAN": 0.51}}}, "agreement_of_the_functionals": {"spread_of_the_binding_energy_at_mid-gap": "0.17 eV, or 7% of HSE06's binding energy", "all_give_the_reaction_with_the_elements_one_sign": true}, "bare_at_mid-gap_in_HSE06": [{"charge": "0", "net_spin_moment_mu_B": 0, "atoms": [{"atom": "Si99", "bonds_angstrom": {"O190": 1.657, "Si92": 2.364, "Ge91": 2.4, "Si98": 2.597}, "bond_angles_degrees": [99.2, 102.8, 105.1, 107.9, 111.4, 128.0], "iao_charge": 0.58, "iao_charge_in_the_clean_stack": 1.11}, {"atom": "Si98", "bonds_angstrom": {"O203": 1.659, "Ge95": 2.323, "Si90": 2.325, "Si99": 2.597}, "bond_angles_degrees": [97.2, 101.6, 107.9, 109.1, 111.8, 129.1], "iao_charge": 0.58, "iao_charge_in_the_clean_stack": 1.08}], "distances_across_the_defect_angstrom": {"Si99–Si98": 2.6}, "new_bonds_angstrom": {"Si98–Si99": 2.6}, "largest_move_of_a_host_atom_angstrom": {"within 5 Å": 0.28, "beyond": 0.21}, "included_correction_for_periodic_images_eV": 0.0}], "passivated_in_HSE06": [{"charge": "+1", "net_spin_moment_mu_B": 0, "atoms": [{"atom": "Cl209", "bonds_angstrom": {"Si99": 2.215, "Si98": 2.244}, "bond_angles_degrees": [113.1], "iao_charge": -0.1}, {"atom": "Si99", "bonds_angstrom": {"O190": 1.608, "Cl209": 2.215, "Si92": 2.325, "Ge91": 2.354}, "bond_angles_degrees": [92.6, 107.3, 110.9, 113.2, 114.9, 115.7], "iao_charge": 0.84, "iao_charge_in_the_clean_stack": 1.11}, {"atom": "Si98", "bonds_angstrom": {"O203": 1.603, "Cl209": 2.244, "Ge95": 2.278, "Si90": 2.303}, "bond_angles_degrees": [95.3, 99.8, 109.1, 109.2, 113.4, 125.2], "iao_charge": 0.82, "iao_charge_in_the_clean_stack": 1.08}], "distances_across_the_defect_angstrom": {"Si99–Si98": 3.72}, "new_bonds_angstrom": {"Si98–Cl209": 2.24, "Si99–Cl209": 2.21}, "largest_move_of_a_host_atom_angstrom": {"within 5 Å": 0.41, "beyond": 0.27}, "included_correction_for_periodic_images_eV": 0.04, "near_atoms_angstrom": {"Cl209": [-0.22, 0.15, -0.04], "Si98": [1.21, -1.02, -1.32], "Si99": [-1.65, 1.37, -1.22], "O203": [2.0, -1.67, -0.09], "O108": [-0.93, -2.75, -0.81], "O190": [-2.28, 2.04, 0.1], "O200": [1.56, 2.18, 1.61], "Si90": [-0.27, -2.47, -2.33], "Ge95": [2.59, 0.42, -2.41], "Si92": [-0.39, 2.81, -2.55], "O166": [-1.63, -0.35, 3.43], "O157": [0.01, -2.37, 3.03], "Si105": [2.11, 3.2, 0.44], "Si123": [3.21, -2.05, 0.92], "Ge91": [-3.1, 0.0, -2.46], "O183": [-0.17, 1.93, 3.54], "O188": [2.56, -2.19, 2.36], "Si117": [1.35, 2.34, 3.21], "Si84": [1.02, 1.49, -3.87]}}, {"charge": "0", "net_spin_moment_mu_B": 1, "atoms": [{"atom": "Cl209", "bonds_angstrom": {"Si98": 2.077}, "iao_charge": -0.23}, {"atom": "Si99", "bonds_angstrom": {"O190": 1.638, "Si92": 2.318, "Ge91": 2.341}, "bond_angles_degrees": [111.8, 113.5, 114.8], "iao_charge": 0.55, "iao_charge_in_the_clean_stack": 1.11}, {"atom": "Si98", "bonds_angstrom": {"O203": 1.632, "Cl209": 2.077, "Ge95": 2.294, "Si90": 2.311}, "bond_angles_degrees": [100.8, 101.8, 108.7, 109.0, 117.0, 117.8], "iao_charge": 0.82, "iao_charge_in_the_clean_stack": 1.08}], "distances_across_the_defect_angstrom": {"Si99–Si98": 3.54}, "new_bonds_angstrom": {"Si98–Cl209": 2.08}, "largest_move_of_a_host_atom_angstrom": {"within 5 Å": 0.96, "beyond": 0.55}, "hirshfeld_spins": {"Si99": 0.45, "Cl209": 0.1, "Si92": 0.07}, "hyperfine_couplings_MHz": [{"atom": "Si99", "isotope": "Si-29", "isotropic": -420.8, "principal_values": [-537.5, -363.8, -361.1]}, {"atom": "Cl209", "isotope": "Cl-35", "isotropic": 42.1, "principal_values": [27.4, 27.9, 71.1]}, {"atom": "Si88", "isotope": "Si-29", "isotropic": -47.0, "principal_values": [-58.4, -41.8, -40.8]}, {"atom": "Si83", "isotope": "Si-29", "isotropic": -47.4, "principal_values": [-58.2, -42.5, -41.4]}], "localised_orbitals": [{"eV": 0.01, "spin": "up", "filling": 1.0, "share_on_the_near_atoms": 0.69, "largest_shares": {"Si99": 0.38, "Cl209": 0.09, "Si92": 0.07, "Ge91": 0.06}}, {"eV": 1.34, "spin": "down", "filling": 0.0, "share_on_the_near_atoms": 0.38, "largest_shares": {"Si99": 0.17, "Si92": 0.04, "Si88": 0.04, "Cl209": 0.04}}], "included_correction_for_periodic_images_eV": 0.0}, {"charge": "−1", "net_spin_moment_mu_B": 0, "atoms": [{"atom": "Cl209", "bonds_angstrom": {"Si99": 2.21}, "iao_charge": -0.39}, {"atom": "Si99", "bonds_angstrom": {"O190": 1.692, "Cl209": 2.21, "Ge91": 2.401, "Si92": 2.462, "Si98": 2.583}, "iao_charge": 0.68, "iao_charge_in_the_clean_stack": 1.11}, {"atom": "Si98", "bonds_angstrom": {"O203": 1.668, "Ge95": 2.311, "Si90": 2.335, "Si99": 2.583}, "bond_angles_degrees": [98.1, 100.6, 107.4, 109.9, 116.7, 123.6], "iao_charge": 0.52, "iao_charge_in_the_clean_stack": 1.08}], "distances_across_the_defect_angstrom": {"Si99–Si98": 2.58}, "new_bonds_angstrom": {"Si98–Si99": 2.58, "Si99–Cl209": 2.21}, "largest_move_of_a_host_atom_angstrom": {"within 5 Å": 0.42, "beyond": 0.32}, "localised_orbitals": [{"eV": -0.15, "spin": "both", "filling": 1.0, "share_on_the_near_atoms": 0.57, "largest_shares": {"Si92": 0.13, "Si98": 0.13, "Si99": 0.09, "Cl209": 0.08}}], "included_correction_for_periodic_images_eV": 0.05}], "higher_forms_with_the_passivant": {"charge 0": {"r²SCAN": [{"eV_higher": 0.07, "net_spin_moment_mu_B": 1, "new_bonds_angstrom": {"Si98–Cl209": 2.06}}, {"eV_higher": 0.2, "net_spin_moment_mu_B": 1, "new_bonds_angstrom": {"Si99–Cl209": 2.09}}]}, "charge −1": {"r²SCAN": [{"eV_higher": 0.12, "net_spin_moment_mu_B": 0, "new_bonds_angstrom": {"Si99–Cl209": 2.05}}]}}, "run_times": ["r²SCAN relaxation in our DFT code, 12 runs (207 to 208 atoms): 37 to 390 s each on 16 vCPUs (AMD EPYC, Intel Xeon).", "search of the defect's forms with the learned potential PET-MAD, 4 runs (207 to 208 atoms): 164 to 298 s each on 16 vCPUs (AMD EPYC, Intel Xeon).", "r²SCAN single point with a search for lower states in our DFT code, 2 runs (207 to 208 atoms): 97 to 102 s each on 16 vCPUs (AMD EPYC).", "r²SCAN rough single points on the proposed forms in our DFT code, 6 runs (207 to 208 atoms): 26 to 96 s each on 16 vCPUs (AMD EPYC, AMD EPYC 9755).", "relaxations with a learned potential, and not DFT, 8 runs (207 to 208 atoms): 4 to 12 s each on one shared H100.", "HSE06 relaxation in our DFT code (208 atoms): 221 s on 16 vCPUs (AMD EPYC).", "HSE06 single point with a search for lower states in our DFT code, 4 runs (208 atoms): 30 to 43 s each on one H100.", "HSE06 relaxation in our DFT code (207 atoms): 17 s on one H200.", "HSE06 single point with a search for lower states in our DFT code (207 atoms): 34 s on one H200.", "HISS single point with a search for lower states in our DFT code, 2 runs (207 to 208 atoms): 49 to 58 s each on one H200.", "TASK single point with a search for lower states in our DFT code, 2 runs (207 to 208 atoms): 91 to 122 s each on 16 vCPUs (AMD EPYC, Intel Xeon).", "r²SCAN relaxation in our DFT code, 20 runs (208 atoms): 11 to 23 s each on one H100.", "r²SCAN single point with a search for lower states in our DFT code, 3 runs (208 atoms): 11 to 16 s each on one H100.", "HSE06 relaxation in our DFT code, 4 runs (208 atoms): 15 to 23 s each on one H100.", "HISS single point with a search for lower states in our DFT code, 3 runs (208 atoms): 45 to 60 s each on one H100.", "TASK single point with a search for lower states in our DFT code, 3 runs (208 atoms): 11 to 15 s each on one H100."]}